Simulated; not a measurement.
{"formula": "Pr2PdGa12", "space_group": "P4/nbm", "property": "Bader charges", "method": {"name": "r²SCAN, with Bader's analysis of the density", "program": "our DFT code", "known_error": "In our tests on ten compounds of lanthanides with 4f in the core, our DFT code's charge on the lanthanide was 0.03 to 0.08 e higher than VASP's, and no other element's differed by more."}, "notes": ["Sites are numbered by element in the order of the structure's list, and are given only where an element's atoms differ by 0.05 e or more.", "A Bader charge is not an oxidation state: in a salt it's usually smaller, and in an alloy it also counts how the atoms share the space.", "Our own script averages the atoms' charges, and gives any maximum of the density on a bond between two like atoms of a non-metal or metalloid to those atoms.", "Electrons between the atoms, as in an electride, count as an atom's unless the density has a maximum there.", "The remaining notes are on the crystal's structure and ground state.", "Pr is calculated as trivalent, with its 4f electrons held in the core, so their moment and levels are left out. Its PAW file is pslibrary's, regenerated with an added f projector that was set by agreement with VASP."], "structure": {"origin_choice": 2, "cell": {"a": 6.114, "c": 15.4}, "sites": [["Pr", "4h", 0.75, 0.25, 0.246], ["Pd", "2c", 0.75, 0.25, 0], ["Ga", "4g", 0.25, 0.25, 0.1852], ["Ga", "4g", 0.25, 0.25, 0.3449], ["Ga", "8m", 0.0003, 0.9997, 0.0881], ["Ga", "8m", 0.0777, 0.9223, 0.5695]], "relaxed_in": "r²SCAN", "starting_structure": "a calculated one from the Materials Project"}, "values": {"mean_charges_e": {"Pr": 1.44, "Pd": -0.96, "Ga": -0.16}, "charges_of_unlike_sites_e": {"Ga1": -0.59, "Ga2": -0.42, "Ga3": 0.1, "Ga4": -0.08}, "mean_basin_volumes_Å3": {"Pr": 21.7, "Pd": 19.5, "Ga": 18.7}}, "ground_state": {"method": "r²SCAN", "program": "our DFT code", "energy_above_hull_meV_per_atom": 0, "magnetic_order_without_4f_moments": "none"}, "run_times": {"this_property": ["Our DFT code, r²SCAN single point with Bader charges (30 atoms, 192 k-points): 54 s on 16 vCPUs (AMD EPYC)."]}}